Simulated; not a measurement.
{"formula": "(NH3OH)Cl", "space_group": "P2_1/c", "property": "orbital make-up of the electronic states", "method": {"name": "r²SCAN+rVV10, with Löwdin's projections of the states", "program": "our DFT code", "known_error": "In our tests on 61 crystals, our DFT code and VASP agreed within 0.05 eV on a centre and 1 point on a share nine times in ten, but another choice of orbitals often changes a share by 10 to 60% of itself, and typically moves a centre by 0.1 eV, or by 0.3 for an early metal's d and 0.7 for a metal's p."}, "notes": ["Our DFT code projects the states on free atoms' orbitals, made orthogonal by Löwdin's method, and our own script averages over energy, so counts and shares are approximate.", "A shell's centre is the mean energy of the middle 80% of its filled states, over all its element's atoms, and its marks are the means around their 10% and 90% points. Its count includes its share of the bonds, so a formally empty shell has one too.", "What a shell has below the lowest energy that is counted, as in the 2s bands of N, O and F, is left out, so its count can be short.", "Energies are from the valence-band top, and states are counted down to −12 eV. A shell may have gaps between its marks, so its centre is a mean and needn't be a level. Weight in a distant band can pull a mark far out, and the centre too.", "The shares of the highest filled and the lowest empty state are means over any states that are degenerate with them. Those within 0.3 eV can differ, since a flatter band nearby can outweigh that state.", "The rest of the states lies in shells that aren't named, such as most elements' outer s, or in no orbital, as between the atoms.", "The remaining notes are on the crystal's structure and ground state.", "In a crystal of molecules, the gap in r²SCAN+rVV10 was typically 35 to 45% narrower than by G₀W₀ in our tests."], "structure": {"cell": {"a": 6.815, "b": 5.906, "c": 7.595, "beta": 121.03}, "sites": [["N", "4e", 0.2225, 0.1646, 0.2761], ["H", "4e", 0.0774, 0.1771, 0.131], ["H", "4e", 0.2127, 0.0256, 0.3546], ["H", "4e", 0.2605, 0.0168, 0.8226], ["H", "4e", 0.3701, 0.1526, 0.2689], ["Cl", "4e", 0.261, 0.6895, 0.1076], ["O", "4e", 0.2365, 0.1456, 0.894]], "relaxed_in": "r²SCAN+rVV10", "starting_structure": "a measured one from the Crystallography Open Database"}, "values": {"filled_shells": {"N 2p": {"electrons_per_atom": 3.5, "centre_eV": -7.76, "lower_mark_eV": -8.8, "upper_mark_eV": -4.2}, "H 1s": {"electrons_per_atom": 0.4, "centre_eV": -6.94, "lower_mark_eV": -8.8, "upper_mark_eV": -2.2}, "Cl 3p": {"electrons_per_atom": 5.7, "centre_eV": -0.68, "lower_mark_eV": -1.6, "upper_mark_eV": -0.2}, "O 2p": {"electrons_per_atom": 4.5, "centre_eV": -3.8, "lower_mark_eV": -8.4, "upper_mark_eV": -0.9}}, "shares_within_0.3_eV_of_the_valence_band_top_percent": {"Cl 3p": 88, "O 2p": 8, "N 2p": 3, "H 1s": 1, "the rest": 1}, "shares_within_0.3_eV_of_the_conduction_band_bottom_percent": {"H 1s": 30, "N 2p": 21, "O 2p": 14, "Cl 3p": 1, "the rest": 33}, "shares_of_the_highest_filled_state_percent": {"Cl 3p": 81, "O 2p": 12, "N 2p": 6, "the rest": 1}, "shares_of_the_lowest_empty_state_percent": {"H 1s": 40, "N 2p": 18, "O 2p": 9, "the rest": 33}}, "ground_state": {"method": "r²SCAN+rVV10", "program": "our DFT code", "energy_above_hull_meV_per_atom": 230, "magnetic_order": "none"}, "run_times": {"this_property": ["Our DFT code, r²SCAN+rVV10 single point with density of states (28 atoms, 80 k-points, 810-point k-mesh for the density of states): 27 s on 16 vCPUs (Intel Xeon)."]}}